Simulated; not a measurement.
{"formula": "NaSmSe2", "space_group": "R-3m", "property": "point defect", "of": {"defect": "interstitial H"}, "method": {"name": "HSE06 supercell at one k-point, with the atoms held where r²SCAN+rVV10 left them after a search in PBEsol, and corrected for its size", "program": "VASP 6.6.1, with our DFT code for the band gap and the permittivities, and pydefect 0.10.1 for the correction", "known_error": "Hydrogen's levels were 0.09 eV from measured ones on average in eight semiconductors."}, "notes": ["Charges from +1 to −1 were calculated, in a supercell of 48 atoms whose images lie 11.1 Å apart. There, at one mean-value k-point, away from Γ, VASP relaxed ten defect structures with PBEsol, and then, with r²SCAN+rVV10, the best at each charge that the defect held. A relaxation stops, often at its first step in the second functional, once it is predicted to gain under 4 meV more in the first or 8 meV in the second, and that gain is counted. One that runs out of steps may have up to 50 meV left. The size correction (after Kumagai and Oba) uses a static permittivity of 9.2 to 16.2 by axis.", "Only its likeliest places were calculated, so a lower one may have been missed. Only the nearest neighbours are listed, so longer bonds may be left out.", "The remaining notes are on the crystal's structure and ground state.", "Sm is calculated as trivalent, with its 4f electrons held in the core, so their moment and levels are left out. Its PAW file is pslibrary's, regenerated with an added f projector that was set by agreement with VASP.", "Sm's empty 4f level may really lie below the conduction band, and narrow the gap.", "The gap in r²SCAN+rVV10 is usually too narrow, unless a real 4f level lies inside it."], "caution": "Some of these results are doubtful; see the notes after them.", "values": {"host_band_gap_eV": 2.54, "stable_charges": [1, -1], "transition_levels": [{"charges": "+1/-1", "above_valence_band_eV": 1.51, "below_conduction_band_eV": 1.03}]}, "structure": {"cell": {"a": 4.191, "c": 20.617}, "sites": [["Na", "3a", 0, 0, 0], ["Sm", "3b", 0, 0, 0.5], ["Se", "6c", 0, 0, 0.2458]], "relaxed_in": "r²SCAN+rVV10", "starting_structure": "a calculated one from the Materials Project"}, "ground_state": {"method": "r²SCAN+rVV10", "program": "our DFT code", "energy_above_hull_meV_per_atom": 0, "magnetic_order_without_4f_moments": "none"}, "notes_on_the_results": {"notes": ["VASP then ran HSE06 on four of the defect's structures and on the perfect cell, with the atoms held. Those are the states that were stable in r²SCAN or might become so, and the hybrid hasn't tested any other charge. The valence-band top is the perfect cell's highest level, moved by r²SCAN's step from its k-point to the true top, and the gap of 2.5 eV is HSE06's by our DFT code. The 4f electrons of Sm are held in the core, so any band edge, level or trapping that they would bring is left out.", "As the Fermi level rises through the gap, the defect's charge goes from +1 to −1. (+1/−1) lies 1.51 eV above the valence-band top and 1.03 eV below the conduction-band bottom. It takes more than one electron at once (negative U), and there the charge 0 lies 0.57 eV higher.", "Counting from the valence-band top, the study from r²SCAN+rVV10's energies, in the same gap, has (+1/−1) at 1.41 eV.", "At a charge of +1, it has 1 Se at 1.53 Å. At a charge of −1, it has 3 Sm at 2.28 Å, 1 Se at 2.66 Å and 1 Na at 2.68 Å.", "HSE06 often makes so wide a gap too narrow, by a few tenths of an eV or, in the widest, by over 2 eV, so levels may lie further from one edge or both than is given, and one just inside the true gap may be missed.", "The remaining notes are on the crystal's structure and ground state.", "An estimate puts this formula's other structure higher. It rests on a stored DFT result in VASP's r²SCAN+rVV10, shifted by a fit to the scale of our DFT code's r²SCAN+rVV10. Only the shift depends on a structure that a learned potential relaxed."]}, "run_times": {"this_property": ["Our DFT code, r²SCAN single point, 2 runs (4 atoms): 6 s (108 k-points) and 8 s (392 k-points) on 4 vCPUs (AMD EPYC).", "Our DFT code, r²SCAN single point with band energies, 3 runs (4 atoms): from 5 s (196 k-points, bands at 4 k-points) to 9 s (108 k-points, bands at 68 k-points) on 4 vCPUs (AMD EPYC), summing to 20 s.", "Our DFT code, HSE06 single point with band energies (4 atoms, 108 k-points, bands at 1 k-point): 18 s on 16 vCPUs (AMD EPYC).", "Our DFT code, r²SCAN DFPT Γ-point phonons, permittivity and Born charges with their ground state (4 atoms, 196 k-points, 256-point k-mesh for the field's response in a reduced basis, 1,944-point k-mesh for the sum of the electric susceptibility): 4.8 min on 4 vCPUs (AMD EPYC).", "pydefect, finite-size charge corrections, 16 runs: 2 to 4 s each on 4 vCPUs (AMD EPYC), summing to 36 s.", "Its runs, timed or not, include those on the perfect crystal, and the semilocal search for the defect's structures."]}}